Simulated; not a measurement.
{"formula": "Li2CaThCl8", "space_group": "P-1", "property": "Bader charges", "method": {"name": "r²SCAN+rVV10, with Bader's analysis of the density", "program": "our DFT code", "known_error": "In our tests on over 100 crystals, our DFT code's and VASP's mean charges of an element differed by 0.01 e in the median, and by about 0.3 e at most, in perchlorates, where our DFT code's match a calculation with all the electrons."}, "notes": ["Sites are numbered by element in the order of the structure's list, and are given only where an element's atoms differ by 0.05 e or more.", "A Bader charge is not an oxidation state: in a salt it's usually smaller, and in an alloy it also counts how the atoms share the space.", "Our own script averages the atoms' charges, and gives any maximum of the density on a bond between two like atoms of a non-metal or metalloid to those atoms.", "The values leave out spin–orbit coupling.", "The remaining notes are on the crystal's structure and ground state.", "The gap of a halide in r²SCAN+rVV10 is typically 25 to 35% too narrow, by our tests."], "structure": {"cell": {"a": 6.371, "b": 6.498, "c": 8.333, "alpha": 106.6, "beta": 89.86, "gamma": 101.66}, "sites": [["Li", "2i", 0.4518, 0.634, 0.1709], ["Ca", "1a", 0, 0, 0], ["Th", "1b", 0, 0, 0.5], ["Cl", "2i", 0.1097, 0.7632, 0.6909], ["Cl", "2i", 0.1082, 0.7488, 0.1978], ["Cl", "2i", 0.3912, 0.2534, 0.5546], ["Cl", "2i", 0.3918, 0.2565, 0.0521]], "relaxed_in": "r²SCAN+rVV10", "starting_structure": "a calculated one from the Alexandria database"}, "values": {"mean_charges_e": {"Li": 0.9, "Ca": 1.61, "Th": 2.63, "Cl": -0.76}, "charges_of_unlike_sites_e": {"Cl1": -0.7, "Cl2": -0.76, "Cl3": -0.71, "Cl4": -0.85}, "mean_basin_volumes_Å3": {"Li": 3.6, "Ca": 13.3, "Th": 20.2, "Cl": 35.1}}, "ground_state": {"method": "r²SCAN+rVV10", "program": "our DFT code", "energy_above_hull_meV_per_atom": 74, "magnetic_order": "none"}, "run_times": {"this_property": ["Our DFT code, r²SCAN+rVV10 single point with Bader charges (12 atoms, 140 k-points): 11 s on 16 vCPUs (Intel Xeon)."]}}